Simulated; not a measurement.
{"step": "CCCH(O)O* → CCCHO* + O*", "face": "Mo(321)", "about": "Part of a network of reactions for the thermal atomic layer deposition of Mo on itself. The slab was cut from the crystal at rev-vdW-DF2's lattice (a = 3.149 Å), and is 8.2 Å thick, with its lowest 45% of atoms held. It has narrow (110) terraces, between close-packed steps. In rev-vdW-DF2's tests of this slab with Cl, CO and an adatom, a finer k-mesh than the energies' moved an energy of adsorption by up to 0.02 eV (0.9%), a wider cell (where the site was the same) by 0.010 eV (0.5%), and more held layers by 0.007 eV (0.4%), where the percentages are of those energies' mean size.", "method": "Plane-wave PAW DFT in our DFT code. rev-vdW-DF2 made the structures and vibrations, from starts that learned potentials proposed, and r²SCAN+rVV10, optB88-vdW and RPBE are single points on those structures. optB88-vdW is close kin to rev-vdW-DF2, so their agreement shows little, and RPBE has no dispersion, so it binds large fragments too weakly. A star marks what is adsorbed. Each fragment is alone in its cell on a clean face, where a film that grows is crowded and rough. Energies are electronic, with no zero-point energy unless they say so. The slab is Mo66, with its lowest 30 atoms held, in a cell of 1.11 nm² by 25 Å, with a dipole correction. Its k-mesh is 2×2 shifted for structures and 3×3 for energies, which are extrapolated from a Gaussian smearing of 0.2 eV. Each energy had a search for lower electronic states. rev-vdW-DF2's also tested for a magnet, and the other methods have spin only where it found one. Wavenumbers are with the slab held still, so by the reduced mass the stretch of a bond to one of its atoms is too low, by up to about half where that atom is much the lighter. Reactants and products are each at their lowest found, and apart, from runs that aren't among those timed here. Atoms count as bonded within 1.22 times the sum of their covalent radii plus 0.1 Å, and hollows of different stacking aren't told apart.", "search": "The learned potential PET-MAD began 18 scans and 40 guesses with the bonds half made, and refined the lowest, which it also tried at 24 other places. Another learned potential climbed from 32 copies of the lowest tops. DFT tried 3 of the lowest paths, and a lower one may exist. Moves between sites and conformers are taken to be faster than the step. One calculator jumped between all these structures, which is the likely cause of any warning on its trajectory's energy.", "known_errors": ["Against 15 barriers of small molecules on Ru, Rh, Ir and NiAl, derived from measurements (three are those of functionals that match molecular beams, one of them RPBE), the mean absolute error was 0.41 eV (46% of the mean size) in rev-vdW-DF2, 0.50 (55%) in r²SCAN+rVV10, 0.35 (39%) in optB88-vdW and 0.16 (18%) in RPBE. On average rev-vdW-DF2 put the 7 from the gas 0.56 eV (77%) too low, the 5 splittings on the surface 0.29 eV (31%) too low and the 3 recombinations 0.28 eV (22%) too high. In rev-vdW-DF2, 29 differences between them of over 0.2 eV (0.87 on average) were 58% off, and 86% had the right sign. So rev-vdW-DF2 missed our pass mark (0.2 eV and 25%, with differences under 50% off and 85% right in sign). RPBE met it. Trends between faces are barely tested. No measured case had a halogen, a precursor or a large ligand, or was on Mo or a silicide.", "A random 162 steps were searched again on PET-MAD alone, about three times as hard and from another seed. In rev-vdW-DF2 its top was over 0.1 eV lower (about 14% of a typical barrier) in 24, and that much higher in 11. Only 10 of the lower ones were converged saddles that lead to the products, and those were at most 0.5 eV lower.", "As a test of the program alone, VASP made r²SCAN+rVV10 single points on the same structures for 1099 steps of smaller fragments without spin. Its barriers differed from our DFT code's by a mean 0.004 eV (0.6% of their mean size), and by at most 0.03."], "outcome": "The top is a saddle that was converged on DFT's forces, with a negative curvature along its mode. DFT relaxations from its two sides gave the structures before and after it. Those could stop at 0.05 eV/Å, so either may be a shelf and no true minimum.", "top_above_the_reactants_eV": {"rev-vdW-DF2": 0.08, "r²SCAN+rVV10": 0.11, "optB88-vdW": 0.07, "RPBE": 0.07, "range": "0.04 eV, of values near zero (0.04 eV without RPBE)"}, "reaction_energy_eV": {"rev-vdW-DF2": -1.53, "r²SCAN+rVV10": -1.49, "optB88-vdW": -1.5, "RPBE": -1.67, "range": "0.18 eV, 12% of their mean size (0.04 eV without RPBE)", "signs": "agree"}, "rates": {"about": "By transition-state theory, at kT/h over the highest in free energy of the top and the two sides, with no tunnelling, diffusion or count of equivalent paths. Where two fragments meet, a constant is per site, and is to be multiplied by both coverages. The adsorbate's atoms vibrate harmonically on a rigid slab, with imaginary modes and those under 50 cm⁻¹ raised to that, which understates the entropy of what is loosely bound.", "°C": [200, 300, 400], "forward": {"rev-vdW-DF2_zero_point_change_to_the_top_eV": -0.04, "rev-vdW-DF2_prefactor_over_the_top_at_300_°C_per_s": "1.1e+13", "log10_rate_constant_per_s": {"rev-vdW-DF2": [12.5, 12.7, 12.8], "r²SCAN+rVV10": [12.2, 12.4, 12.5], "optB88-vdW": [12.6, 12.8, 12.8], "RPBE": [12.6, 12.7, 12.8], "range": [0.4, 0.4, 0.3], "range_without_RPBE": [0.4, 0.4, 0.3]}}, "backward": {"rev-vdW-DF2_zero_point_change_to_the_top_eV": -0.01, "rev-vdW-DF2_prefactor_over_the_top_at_300_°C_per_s": "1.1e+13", "log10_rate_constant_per_s": {"rev-vdW-DF2": [-4.0, -1.0, 1.1], "r²SCAN+rVV10": [-4.0, -1.0, 1.1], "optB88-vdW": [-3.6, -0.7, 1.4], "RPBE": [-5.4, -2.2, 0.1], "range": [1.8, 1.5, 1.3], "range_without_RPBE": [0.4, 0.3, 0.3]}}}, "in_rev-vdW-DF2": {"apart": {"CCCH(O)O*": "C to 3 Mo; C to 2 Mo; C to 1 Mo; O to 2 Mo; O to 3 Mo", "CCCHO*": "C to 4 Mo; C to 3 Mo; C to 1 Mo; O to 2 Mo", "O*": "O to 3 Mo"}, "along_the_path": {"before": {"eV_against_the_top_on_the_structures_mesh": -0.09, "parting_C3–O6_Å": 1.48, "bonded": "C to 3 Mo; C to 2 Mo; C to 1 Mo; O to 2 Mo; O to 3 Mo"}, "top": {"eV_against_the_top_on_the_structures_mesh": 0.0, "parting_C3–O6_Å": 1.75, "bonded": "C to 3 Mo (×2); C to 1 Mo; O to 2 Mo; O to 3 Mo"}, "after": {"eV_against_the_top_on_the_structures_mesh": -0.84, "parting_C3–O6_Å": 2.95, "bonded": "C to 4 Mo; C to 3 Mo; C to 1 Mo; O to 1 Mo; O to 3 Mo"}}, "at_the_top": {"bonds_to_the_slab_Å": {"C1–Mo(s)": [2.04, 2.2, 2.43], "C2–Mo(s)": [2.23, 2.29, 2.68], "C3–Mo(s)": [2.62], "O5–Mo(s)": [2.17, 2.24], "O6–Mo(s)": [2.09, 2.17, 2.17]}, "own_bonds_Å": {"C1–C2": 1.4, "C2–C3": 1.51, "C3–H4": 1.1, "C3–O5": 1.35, "C3–O6": 1.75}, "bader_charge_e": -2.61, "bader_charges_e": {"C1": -0.81, "C2": -0.5, "C3": 0.79, "H4": 0.08, "O5": -1.14, "O6": -1.03}, "work_function_eV": {"clean": 4.45, "with_it": 4.4}, "d_band_centre_of_the_bonded_atoms_when_clean_eV": -0.19, "largest_move_of_a_slab_atom_Å": 0.12, "wavenumbers_cm-1": "378i 137 244 314 327 337 366 386 479 496 579 650 902 1025 1084 1254 1261 2966", "structure_Å": "C1 0.00 0.00 0.29; C2 -1.32 -0.22 0.73; C3 -2.14 0.83 1.43; H4 -1.75 1.31 2.34; O5 -3.46 0.51 1.48; O6 -2.01 2.19 0.33; Mo(s) -1.16 -0.26 -1.55; Mo(s) 1.77 0.35 -0.65; Mo(s) -0.17 2.23 -0.65; Mo(s) -3.24 -1.10 0.05; Mo(s) -1.20 -2.81 0.03; Mo(s) -5.16 0.86 0.08; Mo(s) -3.13 1.65 -1.46; Mo(s) -2.18 4.12 -0.64"}}, "run_times": ["a search for a fragment's poses with the learned potential PET-MAD (72 atoms): 535 s on 16 vCPUs (AMD EPYC).", "a search for a step's saddles with the learned potential PET-MAD (72 atoms): 542 s on 16 vCPUs (AMD EPYC).", "rev-vdW-DF2 search for a saddle and its ends in our DFT code, with the learned potential PET-MAD choosing the steps (72 atoms): 836 s on 16 vCPUs (AMD EPYC).", "rev-vdW-DF2 relaxation of a slab in our DFT code (66 atoms): 29 s on 16 vCPUs (AMD EPYC).", "rev-vdW-DF2 single point on a slab in our DFT code, with a search for lower electronic states, 3 runs (66 to 72 atoms): 16 to 402 s each on 16 vCPUs (AMD EPYC).", "r²SCAN+rVV10 single point on a slab in our DFT code, with a search for lower electronic states, 2 runs (66 to 72 atoms): 117 to 201 s each on 16 vCPUs (AMD EPYC).", "optB88-vdW single point on a slab in our DFT code, with a search for lower electronic states, 2 runs (66 to 72 atoms): 36 to 83 s each on 16 vCPUs (AMD EPYC).", "RPBE single point on a slab in our DFT code, with a search for lower electronic states, 2 runs (66 to 72 atoms): 34 to 77 s each on 16 vCPUs (AMD EPYC).", "searches for saddles and their ends with a learned potential, and not DFT (72 atoms): 45 s on one shared H100.", "rev-vdW-DF2 force constants of an adsorbate by finite differences in our DFT code (72 atoms): 788 s on 16 vCPUs (AMD EPYC)."]}